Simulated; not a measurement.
{"film": "amorphous Ga–Sn–Zn oxide (Ga:Sn:Zn = 1:2:4)", "defect": "one H in an oxygen vacancy", "method": "Plane-wave PAW DFT in our DFT code, at the one k-point (¼, ¼, ¼) and at the film's own fixed lattice. r²SCAN found the structures, with the middle of a smooth cutoff at 330 eV in the searches and then at 540 eV. HSE06, DD-PBE0 and HISS are single points at those structures, at 510 eV. DD-PBE0 has 1/ε∞ = 0.275 of exact exchange, by the film's calculated ε∞, and HISS is a double range-separated hybrid. An even number of electrons was relaxed without spin, and then tested for a lower magnetic state in r²SCAN, but in the hybrids only at saddles with a narrow gap. \"HSE06, relaxed\" is no single point, but has each structure converged again in HSE06. At each charge DFT relaxed starting structures about the site, and for a full shell that stayed there a learned potential proposed more. The lowest form at the site was taken, which needn't be the lowest in the cell. Where hops were searched, it then settled, step by step, into any lower minimum that it reaches with its electrons kept, either over less than 0.2 eV or, if that minimum is no hop away, by a way no higher than its lowest hop. Values are for the settled form unless they say otherwise. Only forms with the H on metal were searched, and a hydroxyl beside trapped electrons may lie lower, as one did by 1.1 eV in r²SCAN in a cell of amorphous SnO₂. Further electrons count as the defect's if a metal within 4.2 Å of the H has a good share of them, so their trap may be a new bond beside it. Some starts at −1 moved metals, an O or the H by 1 to 3 Å to make room for one, and how fast such a form arises is unknown. The learned potential followed up only the first round of those starts, and only where that gave a new or lower form. A formation energy has the Fermi level at the conduction edge, counts O from ½O₂ and H from ½H₂ at rest, and has Kumagai and Oba's correction for a charge's images. A level (q/q′) is the Fermi level at which those charges tie. Levels are counted from the same method's conduction edge in the perfect cell, with its atoms at rest, so a negative one is in the gap and a positive one in the band. A hop moves an O or H by over 1.5 Å to another site, or changes what an H is bonded to. It keeps any trapped electrons at every minimum and saddle on its way, and in r²SCAN has a barrier back of at least 0.15 eV. Its barrier is r²SCAN's highest saddle over the start, with no zero-point energy or correction for images. Where it has several, those within 0.1 eV of that one were tested too, and some lower ones, as where its prefactor is large. Its rate adds the waiting time over any of them that lengthens the wait by a quarter or more in some method. An untested one may still be the slowest. A rate is along that one way, and counts no time in any minimum but the start. A hop's end may fall further. A single hop may be undone, so these aren't the activation energies of diffusion. Rates are from harmonic transition-state theory with quantum modes and no thermal expansion, times Skodje and Truhlar's tunnelling factor for a parabolic barrier. A prefactor is one saddle's rate divided by exp(−barrier/kT), so it includes the zero-point energy, which the barrier leaves out. Every method's rate has r²SCAN's prefactor, in which any other mode within 15 cm⁻¹ of zero counts as 15. A site that has no such form, as one that traps nothing, has no value. A hop is a site's lowest of its sort in r²SCAN, even where the defect would sooner ionise. A site has no value where none of that sort was converged, and may have none where its search suggests a lower one, so those that have one needn't be typical. Nor has it one in a method in which the hop is shallow, with a filled level at its start or a counted saddle over the conduction edge or within 0.3 eV of it. Two sites of a cell that give the same values, as where they lead to one form, count once. Each quantity is over the sites that have it in all the methods shown, and a method that lacks over a fifth of its sites isn't shown. Sites are grouped by the metals about the vacant site, the hydroxyl's O or the hydride, and for a level about the O that was taken out.", "film's_making": "The film is modelled by 6 cubic and periodic cells of 165 atoms, with no surface and no hydrogen of their own. They're fully oxidised (Ga at +3, Sn at +4, Zn at +2), so no cation dopes them, and they have no carriers. A learned potential cooled each from a melt, at 30 K/ps from 1,900 to 700 K, at no pressure. Its cations began mixed at random, and cells so small can't show whether they would separate. r²SCAN relaxed the cells to zero pressure, though a cube keeps a shear stress, mostly of 1 to 2 GPa, and aged them: it put a vacancy (neutral, and +2) or a proton at each O, or a hydride beside each metal atom, relaxed, undid that and relaxed again, and kept forms that were over 0.04 eV lower with no O–O or metal–metal bond. A wider search can still find lower ones. A sputtered or ALD film isn't made so, and its structure may differ.", "known_errors": {"levels": "A random sample of defects was repeated, across some tens of amorphous oxides of In or Sn with various other cations. At the same structures, 34 r²SCAN levels differed in VASP by 0.03 eV, and 70 formation energies by 0.05 (root mean squares; 2 and 4% of the gap). From each method's conduction edge, 136 levels lay on average 0.53 eV higher in r²SCAN than in the RPA with G₀W₀'s edge, and 0.38 higher in HSE06 (20 and 14% of G₀W₀'s gap). DD-PBE0's and HISS's differed from the RPA's by 2 and 4% of it (root mean squares), though their gaps are 19 and 23% wider. None of those was a one-electron level, or that of a hydroxyl's own search. The following tests are of the same methods in amorphous In–Ga–Zn oxides, and not in this film. At 34 sites r²SCAN's search was repeated with twice the effort and another seed. Of their 60 forms, 49 kept their energy within 0.05 eV. Seven came out lower, by up to 0.4 eV (about 30% of r²SCAN's gap), and four higher, by up to 0.75. Forms in five compositions were relaxed again in cells eight times as large, in r²SCAN at the lower cutoff and with no new search. Some bare vacancies then gave their electrons to the band, and fell by 0.4 to 1.5 eV (30% of r²SCAN's gap or more), so the small cell can hold forms that a film wouldn't. They were all three neutral ones whose filled level lay within 0.3 eV of the conduction edge, three of 13 from there to 0.7, and seven of nine at +1 within 0.6, but none of 13 deeper forms. With electrons kept at the defect, 39 levels moved by 0.05 eV (root mean square; 4% of that gap), and 81 formation energies by 0.06, but 20 others, in which more than five atoms move over 0.5 Å, by 0.18 (15%). Those tests were made before starts that rearrange the film were added at −1. With about twice the starts, that form's energy then stayed within 0.05 eV at 11 of 16 sites, fell at two, by up to 0.7 eV (about half of r²SCAN's gap), and rose at three, by up to 0.5. In cells eight times as large, 20 forms with two electrons trapped beside one H were relaxed again too. Five of the nine whose filled level lay over r²SCAN's conduction edge or within 0.3 eV of it gave them to the band, but none of 11 deeper ones. With their electrons kept, their levels moved by 0.05 eV (root mean square; 3% of r²SCAN's gap).", "hops": "A random sample of defects was repeated, across some tens of amorphous oxides of In or Sn with various other cations. At the same structures, 55 r²SCAN barriers differed in VASP by 0.04 eV (root mean square; 5% of their mean). Against the RPA at the same structures, 227 barriers differed by 14% of their mean in r²SCAN, 8% in HSE06, 7% in DD-PBE0 and 18% in HISS (root mean squares). On average r²SCAN's were 7% lower, and HISS's 7% higher. The following tests are of the same methods in amorphous In–Ga–Zn oxides, and not in this film. At 34 sites r²SCAN's search was repeated with twice the effort and another seed. Of their 50 lowest barriers, 37 stayed within 0.05 eV. The rest moved by a median of 24%, and three several-fold, mostly as the defect began in another form. At the full cutoff and with opposite finite differences, 12 hops' r²SCAN prefactors moved by 0.08 of a decade (root mean square; 20%), but the harmonic approximation itself wasn't tested. Converged again in cells eight times as large, in r²SCAN at the lower cutoff, 61 barriers moved by 0.10 eV (root mean square; 12% of their mean), and most where the defect rearranges the film widely. Nine more had saddles whose filled level lay over r²SCAN's conduction edge or within 0.3 eV of it, and at least four of those ionised. Even with their electrons kept at the defect, the nine fell by 25% on average (17% in HSE06 at those structures), and two by over 75%."}, "lab_check": {"levels": "Nothing that this method gives for defects in this film has been checked against measurements. Against six measured amorphous oxides with Sn or Mg, HSE06's gaps were on average 31% too narrow, and HISS's and DD-PBE0's 12 and 15% off (root mean squares). What follows is of the same method in oxides of In, Ga and Zn alone. We found no measured thermodynamic level or formation energy of this defect in an amorphous film, so those and their trends with composition are unchecked. In crystalline ZnO, r²SCAN makes H on an O site a shallow donor, as is observed. Five of hydrogen's harmonic wavenumbers in crystalline ZnO and In₂O₃ were 5.3% from measured ones in r²SCAN (root mean square, with the stretches' anharmonicity taken out), which just misses our bar of 5%. This defect's two were 8% low and 5% high. HSE06's gap of amorphous InGaZnO₄ is 21% under measured ones, and DD-PBE0's and HISS's are 8 to 9% over.", "hops": "Nothing that this method gives for defects in this film has been checked against measurements. Against six measured amorphous oxides with Sn or Mg, HSE06's gaps were on average 31% too narrow, and HISS's and DD-PBE0's 12 and 15% off (root mean squares). What follows is of the same method in oxides of In, Ga and Zn alone. We found no measured barrier or rate that is known to be this defect's, so these values are unchecked. Models of films' anneals and transistors' drift that were built on like calculations have missed their tests against measurements."}, "density_g/cm³": 5.86, "sites": "6 in 6 cells, each chosen at random, apart from its cell's others", "the level (+1/−1) from the conduction edge, in eV": {"sites": 6, "note": "At 1 of the film's sites the form at charge −1 lies over 1 eV above another trap that its search found, and such sites raise the mean. At 1 of those 6 sites it rests on a form that is shallow in r²SCAN, with a filled level over the conduction edge or within 0.3 eV of it, and half or more of such forms ionised in a larger cell of an In–Ga–Zn oxide."}, "the level (+1/−1) from the conduction edge once each charge has made the most downhill of its lowest few hops, if any, in eV": {"sites": 6, "note": "At 1 of the film's sites the form at charge −1 lies over 1 eV above another trap that its search found, and such sites raise the mean. At 1 of those 6 sites it rests on a form that is shallow in r²SCAN, with a filled level over the conduction edge or within 0.3 eV of it, and half or more of such forms ionised in a larger cell of an In–Ga–Zn oxide."}, "the trapped electrons' Kohn–Sham level, where it's the highest filled one, at charge −1, from the conduction edge, in eV": {"sites": 5, "note": "It leaves out any site whose level is buried in the valence band in one of these methods, and so may be too shallow. At 1 of those 5 sites it rests on a form that is shallow in r²SCAN, with a filled level over the conduction edge or within 0.3 eV of it, and half or more of such forms ionised in a larger cell of an In–Ga–Zn oxide."}, "the energy of filling the same site's vacancy from H₂, from charge 0 to +1, for each H and with electrons at the conduction edge, in eV": {"sites": 5}, "the energy of filling the same site's vacancy from H₂, from charge +2 to +1, for each H and with electrons at the conduction edge, in eV": {"sites": 4}, "log10 of the rate per second of the lowest hop found at charge +1 (from H on metal to a hydroxyl), at 100 °C": {"sites": 6}, "log10 of the rate per second of the lowest hop found at charge +1 (from H on metal to a hydroxyl), at 250 °C": {"sites": 6}, "log10 of the rate per second of the lowest hop found at charge +1 (from H on metal to a hydroxyl), at 400 °C": {"sites": 6}, "log10 of the rate per second of the lowest hop found at charge +1 (H moves among the metals), at 100 °C": {"sites": 6}, "log10 of the rate per second of the lowest hop found at charge +1 (H moves among the metals), at 250 °C": {"sites": 6}, "log10 of the rate per second of the lowest hop found at charge +1 (H moves among the metals), at 400 °C": {"sites": 6}}